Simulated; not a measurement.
{"material": "amorphous SiO₂/largely crystalline HfO₂ with an oxide layer of 50% Al and 50% Zr", "family": "dipole layers between amorphous silica and largely crystalline hafnia", "design": {"dopant": "Al", "codopant": "Zr", "share": 50}, "added_cations_1e14_per_cm2": {"Al": 3.63, "Zr": 3.63}, "method": "Learned potentials made this structure. NEP89 quenched the two films, and PET-MAD relaxed them, and then, with every mass set to 25 u, melted the middle of the stack at 5000 K, held it at 3200 K for 4.5 ps, cooled it to 1400 K in 9 ps and then to 100 K, and relaxed it. r²SCAN at 500 eV (PAW, Γ point, dipole correction) then relaxed it for up to 12 steps, towards 0.12 eV/Å. Atoms tagged 0 stayed where the potentials put them, and those tagged 2 moved as one body. The undoped stacks' and crystalline oxides' values were calculated beforehand in the DFT code, with the same PAW files. A threshold shift is the vacuum step of a blank, which is the same stack with a layer of HfO₂, less this stack's.", "check_against_measurements": "This method missed its check: for six elements, differences between mean shifts were 0.32 V off, where 0.25 was allowed and predicting no change gives 0.44. That supports a large change's direction, and not its size. The other quantities are unchecked. Measured with Al alone, in other stacks: +40 mV for each 10¹⁴/cm² (Suarez-Segovia et al., IEEE Electron Device Letters), and +0.12 V for 0.56 nm of its oxide (Zheng et al., IEEE Transactions on Electron Devices, 2022). No measured shift was compared for Zr.", "limits": "There is no silicon channel, gate metal or fixed charge, and the layer was put at the interface by hand. The potentials have no explicit long-range electrostatics. PET-MAD's energies favour large dipoles more than r²SCAN's do, so it probably exaggerates differences between layers. The slab's free faces can set its gap. The melt's height is fixed by an assumed volume for each oxide, which the added thickness mostly repeats.", "note": "This is one small glass. Its step scatters from glass to glass by 0.6 to 1.2 V, depending on the layer, so only the mean of many is a prediction. A state's shares are as the DFT code divides it among the atoms, and another division would give other shares.", "zero_of_the_shifts": "The blank only adds HfO₂ to HfO₂, which should shift nothing, yet its vacuum step lies 0.26 ± 0.05 V from that of the stack with no layer, for an unknown cause. So the zero of these shifts is unsure by about that much, and those from the blank were mostly more negative than the measured ones.", "threshold_shift_of_all_cells_V": {"mean": 0.092, "standard_error": 0.076, "cells": 128, "mean_from_the_stack_with_no_layer": 0.357}, "r2SCAN": {"vacuum_step_hafnia_less_silica_eV": -1.566, "slab_gap_eV": 4.074, "highest_filled_state_shares": {"Si": 0.01, "O": 0.94, "Hf": 0.01, "Zr": 0.02, "Al": 0.02}, "lowest_empty_state_shares": {"Si": 0.01, "O": 0.4, "Hf": 0.36, "Zr": 0.23, "Al": 0.0}, "threshold_shift_V": 0.17, "largest_force_left_eV_per_angstrom": 0.07, "dopants": {"Al": {"effective_coordination_number": 3.91, "oxygen_bond_angstrom": 1.772, "share_of_its_oxygens_on_Si": 0.43, "share_of_its_oxygens_on_Hf": 0.36}, "Zr": {"effective_coordination_number": 4.96, "oxygen_bond_angstrom": 2.081, "share_of_its_oxygens_on_Si": 0.24, "share_of_its_oxygens_on_Hf": 0.53}}, "Si_O_Si_bridges": 43, "oxygens_on_one_Si": 10, "O_O_bonds": 0}, "structure_from_the_learned_potentials": {"cell_angstrom": [10.5, 10.5, 29.0], "elements": "Si O O Si O O O O O O O O O O Si O O O O Si O Si O Si O O O Si O O Si O Si Si O O O O O Si O O Si Si Si Si Si O O O O O O Si Si O O O Si Si Si Si O O O O O O Si Si O O O O Hf O O Hf Hf O O Hf O O O O O Hf Hf O O Hf Hf O O Hf O O O O O Hf O O O Hf Hf Hf O O Hf O O O Hf O O O O O O O O Hf O Hf Hf Hf Hf O O O O O O O O Hf Hf Hf Hf O O O O O O Zr O O Al Zr O Al Al O O O O O O O O Al Zr Zr", "tags": "1001111100110100100000001010110110011001000101000001100100111100111110012212212222211111122211212111212122211212122211221122112121112212122211111111111111111111111111", "positions_angstrom": [[5.391, 5.141, 10.05], [6.033, 1.217, 6.458], [3.886, 8.082, 8.774], [3.075, 3.385, 11.202], [0.959, 9.652, 14.768], [1.133, 6.451, 11.955], [9.638, 0.431, 10.394], [6.593, 4.115, 10.482], [4.447, 2.524, 8.185], [1.002, 2.716, 5.421], [3.979, 3.015, 12.471], [6.701, 1.544, 10.224], [8.086, 0.843, 8.144], [1.462, 7.934, 9.88], [3.244, 1.565, 8.714], [6.092, 9.52, 7.99], [1.581, 3.869, 11.725], [9.304, 9.105, 8.193], [6.905, 5.936, 6.187], [1.547, 9.244, 6.025], [5.449, 5.414, 8.437], [9.769, 4.477, 8.654], [0.288, 3.91, 7.554], [2.596, 6.413, 6.148], [7.566, 0.153, 12.194], [10.462, 9.365, 5.746], [7.628, 9.483, 10.007], [6.982, 0.121, 7.16], [4.56, 5.764, 13.287], [3.895, 4.557, 10.382], [2.14, 1.703, 6.036], [8.658, 2.5, 11.621], [4.767, 7.087, 12.292], [4.805, 9.402, 8.961], [7.857, 9.764, 6.092], [8.708, 3.279, 9.141], [3.398, 7.634, 11.645], [8.753, 5.523, 7.964], [1.642, 5.239, 5.55], [3.255, 0.671, 16.348], [5.622, 3.816, 6.286], [9.032, 7.354, 6.129], [8.516, 5.862, 6.4], [8.988, 0.913, 11.856], [4.952, 2.414, 6.634], [0.208, 9.327, 13.369], [9.152, 8.893, 6.558], [4.192, 6.049, 6.129], [2.104, 0.169, 5.484], [2.278, 7.878, 5.443], [9.487, 4.816, 5.539], [2.856, 2.101, 10.194], [1.276, 9.084, 12.191], [5.515, 5.344, 6.801], [2.284, 7.912, 8.526], [5.231, 9.789, 10.53], [2.138, 6.531, 7.703], [2.01, 1.713, 7.672], [8.777, 10.248, 9.182], [1.834, 7.775, 11.435], [0.414, 5.027, 11.72], [7.664, 2.9, 10.329], [3.814, 0.082, 8.552], [1.738, 9.137, 7.629], [10.33, 4.991, 10.147], [9.699, 8.105, 13.517], [5.599, 6.477, 11.005], [5.673, 0.778, 14.242], [6.667, 0.003, 10.821], [0.465, 4.179, 5.964], [3.65, 2.209, 5.687], [5.269, 8.285, 13.255], [7.277, 10.076, 23.512], [2.029, 3.065, 23.53], [7.384, 8.337, 19.473], [2.029, 10.07, 23.517], [4.472, 6.562, 23.579], [2.037, 8.215, 19.416], [5.902, 3.065, 22.038], [9.716, 3.069, 23.576], [7.276, 3.072, 23.506], [0.656, 10.07, 22.046], [9.718, 6.572, 23.569], [0.218, 1.324, 18.075], [8.211, 6.155, 15.079], [8.695, 9.993, 19.618], [0.902, 3.128, 19.848], [4.743, 3.512, 17.147], [7.43, 4.784, 19.391], [2.029, 6.572, 23.528], [4.473, 3.06, 23.573], [0.658, 3.072, 22.055], [2.343, 4.735, 19.313], [6.113, 2.976, 19.865], [10.042, 4.82, 21.76], [7.092, 7.607, 16.147], [2.065, 8.318, 21.566], [1.206, 10.045, 19.963], [6.126, 10.081, 19.944], [3.496, 5.111, 17.576], [7.313, 8.32, 21.561], [10.011, 6.606, 18.021], [10.04, 8.321, 21.754], [7.634, 0.727, 17.622], [2.068, 4.822, 21.573], [8.571, 8.32, 23.143], [3.321, 1.313, 23.151], [7.198, 1.277, 19.493], [0.76, 6.718, 19.783], [7.315, 4.828, 21.557], [1.925, 1.359, 19.316], [4.472, 10.062, 23.576], [8.584, 6.609, 19.541], [9.718, 10.07, 23.569], [8.568, 1.32, 23.14], [7.312, 1.321, 21.554], [3.13, 7.948, 17.697], [6.071, 6.591, 19.945], [10.041, 1.323, 21.756], [4.785, 1.313, 21.754], [2.732, 0.231, 17.844], [8.496, 2.014, 14.397], [4.79, 4.816, 21.763], [3.321, 8.312, 23.152], [6.766, 3.036, 16.218], [4.741, 6.638, 18.261], [8.568, 4.82, 23.143], [9.598, 10.096, 17.875], [5.903, 10.066, 22.043], [9.3, 0.096, 15.916], [6.674, 9.317, 15.378], [8.59, 8.191, 17.507], [2.065, 1.325, 21.566], [4.789, 8.314, 21.761], [0.192, 6.878, 15.888], [7.278, 6.571, 23.522], [6.126, 8.109, 17.911], [0.659, 6.571, 22.051], [5.908, 6.566, 22.048], [3.324, 4.813, 23.156], [10.068, 3.341, 18.057], [8.758, 4.949, 17.691], [3.342, 6.516, 19.76], [0.594, 8.546, 17.871], [0.818, 4.939, 18.009], [6.667, 3.993, 13.615], [3.656, 9.787, 15.486], [7.124, 1.006, 15.553], [3.274, 2.929, 18.804], [2.732, 6.938, 14.936], [5.15, 9.623, 14.415], [8.018, 3.963, 14.955], [5.986, 4.917, 18.012], [4.112, 5.937, 15.04], [4.95, 3.944, 13.534], [4.584, 1.568, 16.635], [2.003, 1.468, 15.641], [9.976, 5.091, 13.121], [10.011, 3.112, 16.04], [8.574, 2.984, 19.35], [5.327, 6.669, 16.046], [10.082, 0.401, 13.022], [4.313, 4.162, 15.227], [9.81, 6.537, 14.32], [0.01, 1.384, 15.106], [1.891, 8.229, 16.031]]}, "structure_after_r2SCAN": {"cell_angstrom": [10.5, 10.5, 29.0], "elements": "Si O O Si O O O O O O O O O O Si O O O O Si O Si O Si O O O Si O O Si O Si Si O O O O O Si O O Si Si Si Si Si O O O O O O Si Si O O O Si Si Si Si O O O O O O Si Si O O O O Hf O O Hf Hf O O Hf O O O O O Hf Hf O O Hf Hf O O Hf O O O O O Hf O O O Hf Hf Hf O O Hf O O O Hf O O O O O O O O Hf O Hf Hf Hf Hf O O O O O O O O Hf Hf Hf Hf O O O O O O Zr O O Al Zr O Al Al O O O O O O O O Al Zr Zr", "tags": "1001111100110100100000001010110110011001000101000001100100111100111110012212212222211111122211212111212122211212122211221122112121112212122211111111111111111111111111", "positions_angstrom": [[5.389, 5.061, 10.008], [6.033, 1.217, 6.458], [3.886, 8.082, 8.774], [3.058, 3.326, 11.156], [0.91, 9.538, 14.647], [1.058, 6.408, 11.975], [9.653, 0.429, 10.357], [6.578, 4.04, 10.433], [4.447, 2.524, 8.185], [1.002, 2.716, 5.421], [3.966, 2.853, 12.371], [6.716, 1.503, 10.217], [8.086, 0.843, 8.144], [1.432, 7.858, 9.859], [3.244, 1.565, 8.714], [6.092, 9.52, 7.99], [1.59, 3.849, 11.685], [9.304, 9.105, 8.193], [6.905, 5.936, 6.187], [1.547, 9.244, 6.025], [5.449, 5.414, 8.437], [9.769, 4.477, 8.654], [0.288, 3.91, 7.554], [2.596, 6.413, 6.148], [7.621, 0.123, 12.175], [10.462, 9.365, 5.746], [7.642, 9.461, 10.001], [6.982, 0.121, 7.16], [4.563, 5.556, 13.118], [3.891, 4.492, 10.347], [2.14, 1.703, 6.036], [8.697, 2.498, 11.542], [4.77, 6.91, 12.185], [4.805, 9.402, 8.961], [7.857, 9.764, 6.092], [8.707, 3.273, 9.099], [3.391, 7.439, 11.553], [8.753, 5.523, 7.964], [1.642, 5.239, 5.55], [3.278, 0.489, 16.022], [5.622, 3.816, 6.286], [9.032, 7.354, 6.129], [8.516, 5.862, 6.4], [9.016, 0.925, 11.821], [4.952, 2.414, 6.634], [0.196, 9.268, 13.215], [9.152, 8.893, 6.558], [4.192, 6.049, 6.129], [2.104, 0.169, 5.484], [2.278, 7.878, 5.443], [9.487, 4.816, 5.539], [2.786, 2.055, 10.169], [1.37, 9.009, 12.152], [5.515, 5.344, 6.801], [2.284, 7.912, 8.526], [5.24, 9.77, 10.535], [2.138, 6.531, 7.703], [2.01, 1.713, 7.672], [8.777, 10.244, 9.172], [1.835, 7.668, 11.398], [0.399, 4.964, 11.66], [7.674, 2.862, 10.281], [3.814, 0.082, 8.552], [1.738, 9.137, 7.629], [10.355, 4.985, 10.101], [9.636, 8.083, 13.278], [5.645, 6.401, 10.913], [5.605, 0.686, 13.89], [6.684, -0.029, 10.823], [0.465, 4.179, 5.964], [3.65, 2.209, 5.687], [5.306, 8.108, 13.111], [7.178, 9.88, 23.069], [1.93, 2.869, 23.086], [7.324, 8.176, 19.051], [1.93, 9.874, 23.074], [4.373, 6.366, 23.136], [1.952, 8.039, 19.015], [5.802, 2.869, 21.595], [9.617, 2.873, 23.132], [7.177, 2.876, 23.063], [0.557, 9.874, 21.603], [9.619, 6.376, 23.126], [0.191, 1.14, 17.506], [8.128, 6.08, 14.779], [8.627, 9.821, 19.206], [0.806, 2.912, 19.417], [4.767, 3.266, 16.924], [7.382, 4.622, 18.957], [1.93, 6.376, 23.085], [4.373, 2.864, 23.13], [0.559, 2.875, 21.612], [2.278, 4.56, 18.913], [5.978, 2.78, 19.339], [9.942, 4.624, 21.317], [6.95, 7.49, 15.752], [1.966, 8.121, 21.123], [1.077, 9.868, 19.526], [6.032, 9.894, 19.513], [3.472, 4.9, 17.23], [7.214, 8.123, 21.118], [9.952, 6.42, 17.585], [9.941, 8.125, 21.311], [7.582, 0.485, 17.222], [1.969, 4.626, 21.13], [8.472, 8.124, 22.7], [3.222, 1.116, 22.708], [7.103, 1.083, 19.044], [0.684, 6.532, 19.365], [7.216, 4.632, 21.114], [1.851, 1.155, 18.887], [4.373, 9.866, 23.133], [8.51, 6.419, 19.098], [9.619, 9.874, 23.126], [8.469, 1.124, 22.697], [7.213, 1.125, 21.111], [3.085, 7.767, 17.338], [6.007, 6.403, 19.532], [9.941, 1.127, 21.313], [4.686, 1.117, 21.311], [2.706, 0.006, 17.489], [8.557, 1.931, 14.106], [4.691, 4.62, 21.32], [3.222, 8.116, 22.708], [6.808, 2.835, 15.964], [4.684, 6.469, 17.89], [8.469, 4.624, 22.7], [9.504, 9.88, 17.435], [5.803, 9.87, 21.6], [9.209, -0.055, 15.515], [6.62, 9.25, 15.081], [8.506, 8.025, 17.095], [1.966, 1.129, 21.123], [4.69, 8.118, 21.318], [0.127, 6.718, 15.556], [7.179, 6.375, 23.079], [6.04, 7.967, 17.536], [0.56, 6.375, 21.608], [5.808, 6.37, 21.605], [3.225, 4.617, 22.713], [10.014, 3.164, 17.7], [8.708, 4.745, 17.253], [3.26, 6.332, 19.383], [0.537, 8.358, 17.478], [0.763, 4.762, 17.617], [6.726, 3.85, 13.403], [3.625, 9.608, 15.154], [7.126, 0.881, 15.16], [3.196, 2.725, 18.452], [2.626, 6.675, 14.628], [5.113, 9.532, 14.118], [8.078, 3.859, 14.746], [5.979, 4.803, 17.58], [3.99, 5.665, 14.836], [5.021, 3.744, 13.368], [4.632, 1.324, 16.369], [2.085, 1.361, 15.327], [9.875, 4.975, 12.968], [10.049, 3.054, 15.696], [8.485, 2.79, 18.95], [5.202, 6.528, 15.727], [10.177, 0.357, 12.883], [4.341, 3.922, 15.023], [9.715, 6.477, 14.022], [0.065, 1.268, 14.941], [1.877, 8.043, 15.701]]}, "run_times": ["melt and quench of 2 cells with the learned potential PET-MAD, 64 runs (166 atoms): 2,160 to 4,729 s each on 4 vCPUs (Intel Xeon).", "r²SCAN relaxation, 128 runs (166 atoms): 83 to 837 s each on 16 vCPUs (AMD EPYC, Intel Xeon).", "HSE06 single point, 4 runs (166 atoms): 379 to 714 s each on 16 vCPUs (AMD EPYC, Intel Xeon)."]}